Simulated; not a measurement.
{"formula": "Pd2ZrO6", "space_group": "P-31m", "property": "lattice thermal conductivity", "of": {"temperature_K": 600}, "method": {"name": "the phonons' Boltzmann equation with three-phonon, four-phonon and isotope scattering, and wave-like tunnelling between branches, on forces from r²SCAN", "program": "The DFT code, phono3py 4.13 and FourPhonon 1.3, with our own scripts for the force constants", "known_error": "In our test of r²SCAN near 300 K on 44 crystals that are bonded in three dimensions, it lay typically 13% above single crystals' measured values and 50% above polycrystals', and one in ten was off by a factor of 2."}, "notes": ["The conductivity is a mean over directions, for the perfect lattice as it is at 0 K, whether or not that survives to this temperature.", "The force constants were fitted to the forces in 100 randomly displaced supercells, with Born charges found by perturbation theory with r²SCAN.", "The strongest bonds set the cubic forces' share, which says little of a loosely held atom.", "The carriers' medians are weighted by the heat that each mode carries, and that of the free path needn't be the product of the other two. These medians follow whichever modes still carry the heat, so more scattering can raise them.", "Branches are counted from the lowest at each wavevector.", "The phonons' mesh has 1,331 wavevectors, and a listed mode's share of the heat is that of all its equivalent wavevectors together. The modes nearest Γ also stand for the longer waves that the mesh misses, so their shares, and those of the lowest frequencies, depend on the mesh.", "Tunnelling between branches is in the conductivity, and is left out of the shares of the heat and of the medians.", "The crystal is taken as perfectly ordered, and any mixing of its elements on one kind of site, as in a solid solution, would usually lower the conductivity, and greatly if their masses differ widely.", "Wavevectors q are in the reciprocal axes of the conventional cell.", "The remaining notes are on the crystal's structure and ground state.", "In our tests on compounds of Rh, Ir, Pd, Pt or Au with oxygen or a halogen, the gap in r²SCAN was typically 30 to 50% narrower than HSE06's, which may itself be too wide."], "values": {"conductivity_W_per_m_K": 11, "conductivity_by_axis_W_per_m_K": {"a": 12, "b": 12, "c": 8.1}, "isotopically_pure_conductivity_W_per_m_K": 11, "conductivity_in_100_nm_grains_W_per_m_K": 7.5, "conductivity_by_axis_within_one_100_nm_grain_W_per_m_K": {"a": 8.3, "b": 8.3, "c": 5.9}, "frequency_below_which_heat_is_carried_in_100_nm_grains_cm-1": {"50%": 114, "90%": 270}, "percent_of_heat_by_the_lowest_three_branches_in_100_nm_grains": 69, "lattice_thermal_diffusivity_mm2_per_s": 3.2, "isochoric_heat_capacity_MJ_per_m3_K": 3.36, "heat_carriers": {"median_free_path_nm": 30, "median_speed_km_per_s": 3.3, "median_lifetime_ps": 7.1, "percent_of_heat_capacity_that_carries_half_the_heat": 1.4}, "frequency_below_which_heat_is_carried_cm-1": {"50%": 95, "90%": 219}, "percent_of_heat_by_frequency_cm-1": {"0 to 50": 17, "50 to 100": 39, "100 to 150": 20, "150 to 200": 11, "200 to 250": 5, "250 to 300": 2, "300 to 350": 2, "over 350": 4}, "percent_of_heat_by_branch": {"1": 34, "2": 17, "3": 26, "4": 4, "5": 3, "6": 2, "7 to 27": 12}, "modes_that_carry_the_most_heat": [{"branch": 3, "at": "q = (1/11, 0, 0)", "equivalent_wavevectors": 6, "frequency_cm-1": 50, "speed_km_per_s": 7.2, "lifetime_ps": 39, "percent_of_heat": 6.3}, {"branch": 1, "at": "q = (1/11, 0, 1/11)", "equivalent_wavevectors": 12, "frequency_cm-1": 30, "speed_km_per_s": 3.2, "lifetime_ps": 91, "percent_of_heat": 5.0}, {"branch": 1, "at": "q = (1/11, 0, 0)", "equivalent_wavevectors": 6, "frequency_cm-1": 26, "speed_km_per_s": 3.7, "lifetime_ps": 100, "percent_of_heat": 4.4}, {"branch": 3, "at": "q = (1/11, 0, 1/11)", "equivalent_wavevectors": 12, "frequency_cm-1": 70, "speed_km_per_s": 6.9, "lifetime_ps": 9.6, "percent_of_heat": 2.5}, {"branch": 3, "at": "q = (0, 0, 1/11)", "equivalent_wavevectors": 2, "frequency_cm-1": 41, "speed_km_per_s": 6.0, "lifetime_ps": 40, "percent_of_heat": 1.6}, {"branch": 2, "at": "q = (1/11, 0, 1/11)", "equivalent_wavevectors": 12, "frequency_cm-1": 39, "speed_km_per_s": 4.0, "lifetime_ps": 18, "percent_of_heat": 1.6}, {"branch": 3, "at": "q = (1/11, 1/11, 0)", "equivalent_wavevectors": 6, "frequency_cm-1": 86, "speed_km_per_s": 7.0, "lifetime_ps": 12, "percent_of_heat": 1.4}, {"branch": 1, "at": "q = (1/11, 1/11, 0)", "equivalent_wavevectors": 6, "frequency_cm-1": 44, "speed_km_per_s": 3.7, "lifetime_ps": 39, "percent_of_heat": 1.2}], "heat_capacity_weighted_anharmonic_linewidth_percent_of_frequency": 1.6, "cubic_forces_at_classical_thermal_displacements_percent_of_harmonic": 19, "four_phonon_percent_of_heat_carrying_phonons_scattering": 7, "tunnelling_percent_of_conductivity": 3}, "structure": {"cell": {"a": 5.092, "c": 4.53}, "sites": [["Pd", "2c", "1/3", "2/3", 0], ["Zr", "1b", 0, 0, 0.5], ["O", "6k", 0.3426, 0, 0.2369]], "relaxed_in": "r²SCAN", "starting_structure": "a calculated one from the Alexandria database"}, "ground_state": {"method": "r²SCAN", "program": "dft", "energy_above_hull_meV_per_atom": 53, "magnetic_order": "none"}, "notes_on_the_results": {"notes": ["The conductivity would be 8% higher without four-phonon scattering, and unchanged in the relaxation-time approximation.", "Our own correction for the longest sound waves, which phono3py's mesh samples poorly, gives 10% of the conductivity.", "The grains' walls are taken to scatter every phonon. The conductivity in grains includes 0.37 W/(m K) of tunnelling, which was calculated again with the walls' scattering added to the modes' widths. The values by axis within one grain include tunnelling.", "Tunnelling isn't calculated again for the mean values without four-phonon scattering and with one isotope of each element, but is held at 0.37 W/(m K).", "By the fitted force constants, the lowest optical mode at Γ is 194 cm⁻¹, moving the atoms mostly along c, with 66% of its kinetic energy on Zr and 26% on O; and the lowest mode of the waves that double the cell, at L, is 90 cm⁻¹, with 47% of its kinetic energy on Pd, 39% on Zr and 14% on O. A mode can be low because its atoms are heavy, so these shares needn't show which atom is held most loosely.", "A separate calculation of its harmonic spectrum, by frozen waves, found no imaginary mode at its own wavevectors."]}, "run_times": {"this_property": ["Drawing of randomly displaced supercells: 1 s on 4 vCPUs (AMD EPYC).", "r²SCAN single point, 60 runs: from 11 s (27 atoms, 24 k-points) to 42 s (45 atoms, 12 k-points) on 4 vCPUs, summing to 29 min.", "r²SCAN single point, 44 runs: from 9 s to 24 s (both of those: 45 atoms, 16 k-points) on 16 vCPUs, summing to 11 min.", "r²SCAN DFPT permittivity and Born charges with their ground state (9 atoms, 150 k-points, further k-points of its own for the field's response): 25 s on 16 vCPUs (Intel Xeon).", "phono3py and FourPhonon, phonon Boltzmann transport with three-phonon scattering and randomly sampled four-phonon processes, after a fit of force constants to given forces (9 atoms, 1,331 three-phonon q-points): 4.4 min on 16 vCPUs (Intel Xeon).", "Together these used 6.1 vCPU-hours."]}}